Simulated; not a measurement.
{"formula": "MnNi3", "space_group": "Cmmm", "property": "plasma frequency and Fermi velocity", "method": {"name": "r²SCAN", "program": "The DFT code and BoltzTraP2 26.3.1", "known_error": "In our tests on 28 metals, its plasma frequencies missed the measured ones by 13% in the median and were mostly too high, most of all in the magnets Fe and FeSn, at 1.7 and 2.6 times the measured."}, "notes": ["BoltzTraP2 interpolated the bands from 686 irreducible k-points. The sums over the Fermi surface are at 300 K, without spin–orbit coupling. The plasma frequency is Drude's, unscreened. All electrons are taken to have one mean free path λ, which isn't calculated. Correlations that make electrons heavier are left out.", "These are the figures of the magnetic order that is given, and can change much with that order.", "The remaining notes are on the crystal's structure and ground state.", "r²SCAN can give a metal moments that are too large, or that the real one lacks, and can choose the wrong order."], "structure": {"cell": {"a": 5.053, "b": 6.897, "c": 2.586}, "sites": [["Mn", "2a", 0, 0, 0], ["Ni", "2b", 0.5, 0, 0], ["Ni", "4f", 0.25, 0.25, 0.5]], "relaxed_in": "r²SCAN", "starting_structure": "a calculated one from the Alexandria database"}, "values": {"plasma_frequency_eV": 6.25, "rms_fermi_velocity_1e5_m_per_s": 4.98, "resistivity_times_mean_free_path_1e-16_ohm_m2": 7.21, "lowest_plasma_frequency_eV": 5.99, "highest_plasma_frequency_eV": 6.66, "resistivity_times_mean_free_path_along_best_axis_1e-16_ohm_m2": 5.91, "resistivity_times_mean_free_path_along_worst_axis_1e-16_ohm_m2": 8.3, "spin_polarisation_of_current_percent": 35}, "ground_state": {"method": "r²SCAN", "program": "dft", "energy_above_hull_meV_per_atom": 92, "magnetic_order": "ferromagnetic"}, "notes_on_the_results": {"notes": ["The plasma frequency is 6.66 eV along c, 6.08 along b and 5.99 along a, with a root mean square of 6.25.", "The resistivity times λ is 5.91 × 10⁻¹⁶ Ω m² along c, 7.92 along b and 8.30 along a, with a harmonic mean of 7.21.", "The mean plasma frequency is 5.13 eV for the majority spin and 3.57 eV for the minority spin, which add in squares. In these sums the two spins have 0.16 and 0.52 states per eV and atom, with root-mean-square velocities of 8.51 and 3.24 × 10⁵ m/s. With one relaxation time, the current's spin polarisation is 35%, in favour of the majority spin.", "The remaining notes are on the crystal's structure and ground state.", "The crystal lies 92 meV per atom above another structure of this formula, a measured one (COD 1523338) in space group Pm-3m."]}, "run_times": {"this_property": ["r²SCAN single point with band energies, 3 runs (4 atoms, 4,394 k-points, spin-polarised): from 21 s (bands at 275 k-points) to 31 s (bands at 320 k-points) on 16 vCPUs (Intel Xeon), summing to 73 s.", "BoltzTraP2, band interpolation and Boltzmann transport, 2 runs (4 atoms, 10 bands): 23 s (686 irreducible k-points) and 24 s (275 irreducible k-points) on 4 vCPUs (AMD EPYC).", "Together these used 23 vCPU-minutes."]}}